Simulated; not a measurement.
{"formula": "C5H5N3O4", "space_group": "P2_1/c", "property": "Bader charges", "method": {"name": "r²SCAN+rVV10, with Bader's analysis of the density", "program": "our DFT code", "known_error": "In our tests on over 100 crystals, our DFT code's and VASP's mean charges of an element differed by 0.01 e in the median, and by about 0.3 e at most, in perchlorates, where our DFT code's match a calculation with all the electrons."}, "notes": ["Sites are numbered by element in the order of the structure's list, and are given only where an element's atoms differ by 0.05 e or more.", "A Bader charge is not an oxidation state: in a salt it's usually smaller, and in an alloy it also counts how the atoms share the space.", "Our own script averages the atoms' charges, and gives any maximum of the density on a bond between two like atoms of a non-metal or metalloid to those atoms.", "The remaining notes are on the crystal's structure and ground state.", "In a crystal of molecules, the gap in r²SCAN+rVV10 was typically 35 to 45% narrower than by G₀W₀ in our tests."], "caution": "The crystal's structure or ground state is in some doubt; see the notes after the results.", "values": {"mean_charges_e": {"C": 0.94, "H": 0.21, "O": -0.86, "N": -0.76}, "charges_of_unlike_sites_e": {"C1": 1.98, "C2": 0.28, "C3": 1.48, "C4": 0.6, "C5": 0.34, "H1": 0.11, "H2": 0.09, "H3": 0.55, "H4": 0.07, "H5": 0.21, "O1": -1.24, "O2": -1.2, "O3": -0.52, "O4": -0.49, "N1": -1.25, "N2": -1.34, "N3": 0.32}, "mean_basin_volumes_Å3": {"C": 7.2, "H": 4.6, "O": 15.8, "N": 10.3}}, "structure": {"cell": {"a": 5.016, "b": 10.805, "c": 11.433, "beta": 97.72}, "sites": [["C", "4e", -0.0095, 0.0548, 0.327], ["C", "4e", 0.2121, 0.5358, 0.3776], ["C", "4e", 0.1804, 0.1697, 0.1701], ["C", "4e", 0.3736, 0.1849, 0.378], ["C", "4e", 0.3769, 0.219, 0.2631], ["H", "4e", 0.1275, 0.0447, 0.9166], ["H", "4e", 0.2704, 0.6044, 0.4456], ["H", "4e", 0.1894, 0.0816, 0.4945], ["H", "4e", 0.3835, 0.5078, 0.3353], ["H", "4e", 0.5174, 0.2195, 0.4491], ["O", "4e", 0.1767, 0.0157, 0.6408], ["O", "4e", 0.1664, 0.1896, 0.0648], ["O", "4e", 0.272, 0.6517, 0.6754], ["O", "4e", 0.3773, 0.6789, 0.8633], ["N", "4e", -0.0106, 0.0908, 0.2118], ["N", "4e", 0.1912, 0.1057, 0.4074], ["N", "4e", 0.4135, 0.6989, 0.7609]], "relaxed_in": "r²SCAN+rVV10", "starting_structure": "a measured one from the Crystallography Open Database"}, "ground_state": {"method": "r²SCAN+rVV10", "program": "our DFT code", "energy_above_hull_meV_per_atom": 341, "magnetic_order": "none"}, "notes_on_the_results": {"notes": ["The remaining notes are on the crystal's structure and ground state.", "The crystal's relaxation moved far from the starting structure.", "Its volume ends 9% smaller and its cell's a ends 13% shorter than in the measured structure from which it began. The calculation leaves out thermal and zero-point expansion."]}, "run_times": {"this_property": ["Our DFT code, r²SCAN+rVV10 single point with Bader charges (68 atoms, 72 k-points): 43 s on 16 vCPUs (Intel Xeon)."]}}